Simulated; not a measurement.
{"material": "amorphous SiO₂/largely crystalline HfO₂ with an oxide layer of 75% Sm and 25% Rb", "family": "dipole layers between amorphous silica and largely crystalline hafnia", "design": {"dopant": "Rb", "codopant": "Sm", "share": 75}, "added_cations_1e14_per_cm2": {"Rb": 1.81, "Sm": 5.44}, "method": "Learned potentials made this structure. NEP89 quenched the two films, and PET-MAD relaxed them, and then, with every mass set to 25 u, melted the middle of the stack at 5000 K, held it at 3200 K for 4.5 ps, cooled it to 1400 K in 9 ps and then to 100 K, and relaxed it. r²SCAN in our DFT code at 500 eV (PAW, Γ point, dipole correction) then relaxed it for up to 12 steps, towards 0.12 eV/Å. Atoms tagged 0 stayed where the potentials put them, and those tagged 2 moved as one body. The undoped stacks' and crystalline oxides' values were calculated beforehand in our DFT code, with the same PAW files. A threshold shift is the vacuum step of a blank, which is the same stack with a layer of HfO₂, less this stack's. The learned potential is poor for open 4f shells, so it melted Y in place of Sm, and only the DFT relaxation tells the two apart. There Sm is trivalent, with its 4f electrons held in the core, so their levels are left out of the gap.", "check_against_measurements": "This method missed its check: for six elements, differences between mean shifts were 0.32 V off, where 0.25 was allowed and predicting no change gives 0.44. That supports a large change's direction, and not its size. The other quantities are unchecked. No measured shift was compared for Rb. No measured shift was compared for Sm.", "limits": "There is no silicon channel, gate metal or fixed charge, and the layer was put at the interface by hand. The potentials have no explicit long-range electrostatics. PET-MAD's energies favour large dipoles more than r²SCAN's do, so it probably exaggerates differences between layers. The slab's free faces can set its gap. The melt's height is fixed by an assumed volume for each oxide, which the added thickness mostly repeats.", "note": "This is one small glass. Its step scatters from glass to glass by 0.6 to 1.2 V, depending on the layer, so only the mean of many is a prediction. A state's shares are as our DFT code divides it among the atoms, and another division would give other shares.", "caution": "Some of these results are doubtful; see the notes after them.", "zero_of_the_shifts": "The blank only adds HfO₂ to HfO₂, which should shift nothing, yet its vacuum step lies 0.26 ± 0.05 V from that of the stack with no layer, for an unknown cause. So the zero of these shifts is unsure by about that much, and those from the blank were mostly more negative than the measured ones.", "threshold_shift_of_all_cells_V": {"mean": -0.799, "standard_error": 0.088, "cells": 126, "mean_from_the_stack_with_no_layer": -0.53}, "r2SCAN": {"vacuum_step_hafnia_less_silica_eV": -0.059, "slab_gap_eV": 3.882, "highest_filled_state_shares": {"O": 0.95, "Si": 0.0, "Hf": 0.04, "Sm": 0.0, "Rb": 0.0}, "lowest_empty_state_shares": {"O": 0.52, "Si": 0.03, "Hf": 0.04, "Sm": 0.36, "Rb": 0.05}, "threshold_shift_V": -1.782, "largest_force_left_eV_per_angstrom": 0.106, "dopants": {"Rb": {"effective_coordination_number": 5.81, "oxygen_bond_angstrom": 3.0, "share_of_its_oxygens_on_Si": 0.62, "share_of_its_oxygens_on_Hf": 0.31}, "Sm": {"effective_coordination_number": 4.86, "oxygen_bond_angstrom": 2.298, "share_of_its_oxygens_on_Si": 0.3, "share_of_its_oxygens_on_Hf": 0.65}}, "Si_O_Si_bridges": 45, "oxygens_on_one_Si": 6, "O_O_bonds": 0}, "structure_from_the_learned_potentials": {"cell_angstrom": [10.5, 10.5, 29.0], "elements": "O Si O Si O O Si Si O Si O Si O O O O Si O O O O Si Si O O O Si O O O O O Si O O O O Si O O O O Si O O Si Si Si O O O Si O O Si O O O O O O Si Si O O O O O Si Si Si Si O Hf O O Hf O O O Hf Hf O O O Hf O Hf O Hf O O Hf O O O O Hf O O O O O Hf Hf O O Hf Hf O O Hf Hf O Hf O O Hf O O O O O O O O Hf O Hf O Hf O O O O O O Hf O O O Hf Hf Hf Sm O O O O O Sm Sm O O Sm O Rb Sm O Rb O Sm", "tags": "001110000111110001010111100110010101011101101011111100110110000000000011112222222112121111212222121111112121222222222121111222211122121211112111111111111111111111", "positions_angstrom": [[10.264, 2.8, 5.279], [2.263, 7.018, 6.824], [3.43, 4.321, 12.3], [8.777, 0.224, 11.026], [3.78, 6.837, 10.886], [3.798, 2.827, 8.068], [10.419, 5.594, 7.319], [8.931, 3.667, 5.788], [3.517, 6.931, 5.82], [6.332, 7.081, 13.568], [5.786, 2.004, 9.498], [4.365, 2.798, 9.602], [7.734, 4.087, 11.323], [5.754, 8.494, 12.958], [2.628, 7.058, 8.404], [5.298, 7.05, 7.644], [6.586, 6.3, 8.236], [0.249, 1.93, 14.713], [7.691, 7.498, 8.302], [8.906, 6.353, 10.414], [1.378, 5.684, 6.64], [0.62, 3.04, 13.562], [6.431, 9.871, 12.334], [9.404, 2.685, 9.903], [10.421, 0.119, 10.807], [4.754, 1.205, 6.127], [3.985, 2.627, 6.464], [7.897, 0.395, 9.644], [1.532, 2.331, 12.389], [5.816, 10.239, 8.098], [1.142, 0.468, 5.909], [6.278, 0.348, 13.595], [9.658, 3.0, 8.349], [5.722, 10.247, 10.895], [2.437, 2.69, 5.916], [1.573, 4.14, 14.284], [10.167, 6.987, 8.095], [7.552, 5.662, 10.99], [4.331, 4.388, 9.92], [8.025, 9.593, 11.951], [7.506, 3.908, 5.002], [1.555, 8.432, 10.426], [6.275, 0.445, 9.506], [3.308, 9.922, 7.219], [9.883, 3.63, 12.637], [5.055, 7.336, 6.057], [0.48, 9.483, 9.759], [9.039, 7.369, 9.158], [6.486, 5.81, 9.782], [8.508, 1.569, 11.936], [9.521, 8.79, 9.655], [3.398, 5.211, 10.964], [1.452, 8.335, 6.315], [1.031, 9.946, 8.316], [2.39, 7.093, 9.991], [3.634, 2.119, 10.916], [5.306, 8.948, 5.833], [1.86, 5.58, 10.417], [7.157, 6.347, 12.385], [5.923, 6.235, 5.192], [10.247, 4.506, 8.501], [1.723, 9.815, 6.894], [6.281, 4.722, 5.763], [6.855, 5.044, 7.252], [4.933, 3.802, 5.835], [8.547, 2.899, 7.171], [9.44, 5.187, 6.098], [0.447, 2.175, 7.764], [0.943, 2.064, 6.194], [4.836, 10.209, 6.792], [3.118, 2.684, 12.406], [8.97, 3.037, 11.434], [0.607, 5.338, 20.334], [0.667, 9.332, 18.549], [0.608, 6.415, 23.935], [0.603, 8.857, 23.997], [9.357, 2.469, 23.574], [2.354, 6.464, 21.976], [4.103, 6.414, 23.933], [2.355, 1.217, 21.992], [2.354, 7.71, 23.565], [4.088, 4.022, 18.664], [9.324, 8.032, 18.108], [9.354, 9.189, 22.183], [3.911, 4.455, 16.452], [5.857, 2.469, 23.574], [4.185, 7.853, 19.79], [5.821, 1.444, 19.845], [5.781, 2.829, 18.297], [2.346, 6.745, 19.825], [5.851, 6.468, 21.976], [7.942, 10.006, 16.388], [0.607, 5.052, 22.458], [2.355, 3.935, 22.177], [7.606, 8.857, 23.998], [0.605, 3.614, 23.993], [5.854, 10.495, 18.348], [9.354, 7.713, 23.567], [4.09, 2.606, 20.175], [6.159, 7.907, 17.85], [5.758, 5.342, 18.454], [9.3, 2.682, 18.097], [0.673, 0.037, 20.308], [9.357, 6.68, 19.844], [4.105, 10.304, 22.474], [9.354, 0.096, 18.503], [9.358, 6.465, 21.98], [0.555, 4.043, 18.605], [7.606, 10.305, 22.477], [5.856, 3.94, 22.179], [7.606, 1.172, 23.951], [2.355, 2.467, 23.575], [0.605, 10.304, 22.475], [9.359, 3.935, 22.175], [7.608, 5.051, 22.456], [0.608, 1.17, 23.951], [4.103, 8.855, 23.995], [9.324, 1.498, 19.929], [4.106, 1.169, 23.95], [4.084, 0.065, 20.26], [4.043, 5.34, 20.318], [2.516, 2.708, 18.181], [7.608, 2.577, 20.035], [5.856, 9.193, 22.187], [7.608, 3.614, 23.989], [5.856, 1.221, 21.992], [5.854, 7.711, 23.565], [2.26, 5.368, 18.36], [7.588, 9.347, 18.595], [7.568, 0.057, 20.322], [4.105, 5.051, 22.458], [2.354, 9.19, 22.184], [7.595, 5.328, 20.262], [9.356, 1.216, 21.994], [0.57, 7.847, 20.007], [7.603, 6.417, 23.929], [2.281, 8.047, 18.139], [2.405, 1.41, 19.866], [0.266, 9.813, 16.481], [4.179, 9.391, 16.301], [4.104, 3.612, 23.991], [7.585, 4.032, 18.464], [4.015, 9.333, 18.306], [5.897, 6.755, 19.86], [9.369, 8.12, 15.924], [5.219, 6.166, 14.234], [7.34, 4.502, 16.516], [3.684, 2.158, 13.821], [0.863, 3.968, 16.653], [0.561, 7.179, 15.201], [9.549, 1.088, 16.458], [5.872, 5.965, 16.355], [9.386, 5.261, 18.411], [7.613, 7.886, 20.045], [2.602, 2.763, 15.826], [7.242, 7.594, 14.875], [6.316, 3.216, 13.9], [6.065, 9.594, 15.404], [0.607, 2.559, 20.002], [2.082, 9.573, 14.169], [2.36, 0.081, 18.308], [1.839, 5.726, 15.96]]}, "structure_after_r2SCAN": {"cell_angstrom": [10.5, 10.5, 29.0], "elements": "O Si O Si O O Si Si O Si O Si O O O O Si O O O O Si Si O O O Si O O O O O Si O O O O Si O O O O Si O O Si Si Si O O O Si O O Si O O O O O O Si Si O O O O O Si Si Si Si O Hf O O Hf O O O Hf Hf O O O Hf O Hf O Hf O O Hf O O O O Hf O O O O O Hf Hf O O Hf Hf O O Hf Hf O Hf O O Hf O O O O O O O O Hf O Hf O Hf O O O O O O Hf O O O Hf Hf Hf Sm O O O O O Sm Sm O O Sm O Rb Sm O Rb O Sm", "tags": "001110000111110001010111100110010101011101101011111100110110000000000011112222222112121111212222121111112121222222222121111222211122121211112111111111111111111111", "positions_angstrom": [[10.264, 2.8, 5.279], [2.263, 7.018, 6.824], [3.544, 4.254, 12.209], [8.771, 0.247, 10.97], [3.826, 6.843, 10.841], [3.798, 2.827, 8.068], [10.419, 5.594, 7.319], [8.931, 3.667, 5.788], [3.517, 6.931, 5.82], [5.988, 7.21, 13.287], [5.909, 2.127, 9.355], [4.451, 2.843, 9.542], [7.598, 4.078, 11.28], [5.568, 8.647, 12.644], [2.628, 7.058, 8.404], [5.298, 7.05, 7.644], [6.586, 6.3, 8.236], [0.269, 1.946, 14.339], [7.691, 7.498, 8.302], [8.851, 6.324, 10.407], [1.378, 5.684, 6.64], [0.601, 3.099, 13.236], [6.369, 10.001, 12.185], [9.323, 2.686, 9.864], [10.418, 0.125, 10.789], [4.754, 1.205, 6.127], [3.985, 2.627, 6.464], [7.956, 0.427, 9.55], [1.486, 2.475, 11.997], [5.816, 10.239, 8.098], [1.142, 0.468, 5.909], [6.214, 0.498, 13.412], [9.658, 3.0, 8.349], [5.714, 10.414, 10.755], [2.437, 2.69, 5.916], [1.548, 4.186, 13.945], [10.167, 6.987, 8.095], [7.47, 5.662, 10.962], [4.353, 4.428, 9.843], [7.964, 9.629, 11.856], [7.506, 3.908, 5.002], [1.572, 8.434, 10.421], [6.339, 0.552, 9.405], [3.308, 9.922, 7.219], [9.811, 3.736, 12.46], [5.055, 7.336, 6.057], [0.484, 9.476, 9.759], [9.035, 7.352, 9.165], [6.429, 5.814, 9.751], [8.482, 1.581, 11.895], [9.537, 8.758, 9.68], [3.443, 5.217, 10.93], [1.452, 8.335, 6.315], [1.031, 9.946, 8.316], [2.416, 7.1, 9.996], [3.727, 2.087, 10.788], [5.306, 8.948, 5.833], [1.888, 5.592, 10.439], [6.97, 6.377, 12.295], [5.923, 6.235, 5.192], [10.247, 4.506, 8.501], [1.723, 9.815, 6.894], [6.281, 4.722, 5.763], [6.855, 5.044, 7.252], [4.933, 3.802, 5.835], [8.547, 2.899, 7.171], [9.44, 5.187, 6.098], [0.447, 2.175, 7.764], [0.943, 2.064, 6.194], [4.836, 10.209, 6.792], [3.088, 2.644, 12.215], [8.856, 3.061, 11.363], [0.272, 5.509, 19.929], [0.303, 9.502, 18.199], [0.256, 6.586, 23.545], [0.25, 9.028, 23.607], [9.005, 2.64, 23.184], [2.001, 6.635, 21.587], [3.751, 6.585, 23.544], [2.002, 1.387, 21.603], [2.001, 7.881, 23.176], [3.766, 4.185, 18.34], [9.009, 8.203, 17.787], [9.002, 9.36, 21.794], [3.662, 4.503, 16.159], [5.504, 2.64, 23.184], [3.852, 8.013, 19.403], [5.48, 1.591, 19.446], [5.439, 2.961, 17.914], [1.992, 6.909, 19.45], [5.499, 6.639, 21.586], [7.642, 10.107, 16.09], [0.254, 5.222, 22.068], [2.002, 4.105, 21.787], [7.253, 9.028, 23.609], [0.253, 3.784, 23.603], [5.503, 10.642, 17.9], [9.002, 7.883, 23.177], [3.769, 2.758, 19.819], [5.842, 8.065, 17.449], [5.453, 5.472, 18.152], [8.962, 2.86, 17.746], [0.324, 0.22, 19.933], [9.025, 6.844, 19.471], [3.752, 10.474, 22.085], [9.028, 0.275, 18.133], [9.005, 6.635, 21.59], [0.22, 4.208, 18.213], [7.254, 10.476, 22.087], [5.504, 4.11, 21.79], [7.254, 1.342, 23.562], [2.003, 2.637, 23.185], [0.252, 10.474, 22.085], [9.006, 4.106, 21.785], [7.256, 5.222, 22.066], [0.256, 1.34, 23.561], [3.75, 9.026, 23.605], [8.981, 1.676, 19.556], [3.754, 1.34, 23.56], [3.725, 0.227, 19.852], [3.673, 5.516, 19.939], [2.126, 2.942, 17.928], [7.251, 2.748, 19.665], [5.504, 9.364, 21.797], [7.256, 3.784, 23.599], [5.503, 1.391, 21.603], [5.502, 7.882, 23.176], [1.927, 5.558, 17.95], [7.267, 9.512, 18.218], [7.204, 0.229, 19.916], [3.752, 5.221, 22.068], [2.001, 9.36, 21.794], [7.284, 5.501, 19.887], [9.003, 1.386, 21.604], [0.225, 8.025, 19.665], [7.251, 6.587, 23.54], [1.92, 8.248, 17.813], [2.031, 1.601, 19.52], [-0.06, 9.932, 16.114], [3.666, 9.598, 15.997], [3.752, 3.783, 23.601], [7.266, 4.192, 18.126], [3.603, 9.534, 17.994], [5.568, 6.941, 19.499], [9.052, 8.148, 15.549], [4.751, 6.384, 13.834], [7.037, 4.601, 16.155], [3.506, 2.008, 13.619], [0.519, 4.056, 16.246], [0.319, 7.312, 14.741], [9.219, 1.256, 16.03], [5.505, 6.084, 16.01], [9.049, 5.447, 18.006], [7.271, 8.058, 19.673], [2.328, 2.675, 15.624], [6.853, 7.658, 14.625], [6.042, 3.318, 13.761], [5.664, 9.723, 15.222], [0.237, 2.75, 19.651], [1.747, 9.678, 13.874], [1.969, 0.325, 17.912], [1.652, 5.833, 15.535]]}, "notes_on_the_results": {"known_limit": "Where our DFT code holds a lanthanide's 4f shell in the core, it uses pslibrary's PAW files with an added f projector. That projector was set by agreement with VASP, so a repeat in VASP isn't wholly independent. "}, "run_times": ["melt and quench of 2 cells with the learned potential PET-MAD, 64 runs (162 atoms): 2,104 to 6,999 s each on 4 vCPUs (AMD EPYC, Intel Xeon).", "r²SCAN relaxation in our DFT code, 127 runs (162 atoms): 196 to 1,359 s each on 16 vCPUs (AMD EPYC, Intel Xeon).", "HSE06 single point in our DFT code, 4 runs (162 atoms): 490 to 1,117 s each on 16 vCPUs (AMD EPYC, Intel Xeon)."]}